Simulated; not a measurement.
{"material": "amorphous Be₂Y₂O₅ on GaN", "family": "amorphous insulators on GaN and silicon carbide", "design": {"channel": "GaN", "host": "Be", "guest": "Y", "share": 0.5, "nitrogen": 0}, "what": "one cell of amorphous Be₂Y₂O₅", "formula": "Be26Y26O65", "method": "Quenched from the melt with the learned potential PET-MAD, which also gave the vibrations, and relaxed with its cell in r²SCAN (our DFT code). The gap with vibrations is from one snapshot, so its difference from the gap at rest is noisy. A gap is at Γ. It passes over one filled level for every 20 anions, and up to as many empty ones that are spread over fewer than ten atoms. The optical permittivity is from r²SCAN in VASP.", "check_against_measurements": {"summary": "Barriers for holes were compared with 18 photoemission values from three groups, mostly of simple oxides on GaN. A change of insulator within one group's values was 0.63 eV off, against 1.03 eV for predicting no change, but among the metal oxides alone it was hardly better than predicting no change. Barriers for electrons failed the same check (1.6 eV off, no better than no change), and oxynitrides, the interface's own dipole and the other properties are unchecked.", "properties": {"barrier for holes": {"bar": "missed, with an error in a change of 0.63 eV, where 0.5 was allowed and predicting no change gives 1.03", "least_change_taken_as_resolved": "0.65 eV"}}, "failed": {"barrier for electrons": "an error in a change of 1.63 eV, against a bar of 0.50 and 1.60 for predicting no change"}}, "known_limit": "Against 12 measured cases on GaN and SiC, ten of this method's conduction edges were within about 0.8 eV, as often high as low. MgO's was about 3 eV too low, and that of an oxide of Al and Ti 1.5 eV too high. So a change in the barrier for electrons between insulators was no better than predicting none.", "caveats": ["By our own rule, a cell is partly crystallised if its cations' strongest Bragg peak is over half a perfect crystal's. Glassy ones have 0.15 to 0.4 of it, and some lie between.", "The hybrid's gaps of these glasses can miss those of real films by about 2 eV either way. Silica's is 9.9 eV against a measured 8.9 (Afanas'ev and Stesmans, 2000), and MgO's barriers on GaN are 2.3 eV for holes and 0.1 for electrons, against a measured 1.2 and 2.8 (Supardan and colleagues, 2019)."], "quench_ps": 14.4, "partly_crystallised": false, "density_g_cm3": 4.367, "optical_permittivity_zz": 3.501, "gap_ev": {"r2scan": 4.794, "hse06": 5.845, "dielectric_dependent_pbe0": 6.916, "dielectric_dependent_pbe0_with_vibrations": 6.698}, "cations": {"Be": {"anions_around": 3.538, "median_bond_angstrom": 1.593}, "Y": {"anions_around": 7.0, "median_bond_angstrom": 2.316}}, "largest_force_left_ev_angstrom": 0.024, "structure_from_learned_potential": {"lattice_angstrom": [[11.087, 0.0, 0.0], [0.0, 11.087, 0.0], [0.0, 0.0, 11.087]], "sites_fractional": [["O", 0.4895, 0.2757, 0.5879], ["Be", 0.4868, 0.7674, 0.8547], ["Y", 0.6221, 0.7162, 0.3891], ["O", 0.8597, 0.9416, 0.9317], ["Be", 0.0145, 0.0109, 0.6975], ["O", 0.6939, 0.0476, 0.3022], ["Y", 0.8306, 0.1245, 0.1721], ["Y", 0.9505, 0.2581, 0.7294], ["Y", 0.6599, 0.0044, 0.9222], ["Y", 0.4163, 0.5243, 0.8982], ["O", 0.2775, 0.3612, 0.9328], ["Be", 0.6321, 0.4288, 0.2855], ["O", 0.9988, 0.8764, 0.7475], ["Y", 0.5046, 0.9239, 0.6327], ["O", 0.1214, 0.368, 0.7536], ["O", 0.9926, 0.3913, 0.3733], ["Be", 0.4447, 0.4045, 0.6202], ["Be", 0.5722, 0.6315, 0.6421], ["O", 0.0923, 0.7984, 0.0052], ["Y", 0.1731, 0.4528, 0.583], ["O", 0.3141, 0.3027, 0.1734], ["O", 0.6847, 0.8918, 0.542], ["O", 0.4741, 0.0865, 0.2325], ["O", 0.7777, 0.7564, 0.2697], ["O", 0.9087, 0.1908, 0.3546], ["Y", 0.2515, 0.6831, 0.0886], ["O", 0.3418, 0.4175, 0.7142], ["O", 0.7635, 0.4112, 0.3723], ["Y", 0.0019, 0.5125, 0.2123], ["O", 0.0075, 0.1675, 0.0777], ["O", 0.9903, 0.6249, 0.8314], ["Y", 0.2565, 0.1754, 0.5478], ["O", 0.7006, 0.1816, 0.0365], ["O", 0.2934, 0.8017, 0.6499], ["O", 0.4046, 0.0401, 0.5012], ["O", 0.7094, 0.7521, 0.9754], ["Y", 0.0628, 0.9987, 0.9851], ["Be", 0.8755, 0.8747, 0.8082], ["Y", 0.0887, 0.4682, 0.912], ["O", 0.4935, 0.7305, 0.5638], ["Y", 0.6912, 0.3758, 0.573], ["Y", 0.3595, 0.4622, 0.317], ["Be", 0.5809, 0.9827, 0.2353], ["Be", 0.8843, 0.5917, 0.9131], ["O", 0.584, 0.9159, 0.0982], ["Be", 0.2523, 0.3651, 0.0676], ["Be", 0.2559, 0.3247, 0.7939], ["Y", 0.8187, 0.0261, 0.4664], ["O", 0.1079, 0.3833, 0.0971], ["O", 0.8829, 0.439, 0.5862], ["O", 0.1866, 0.5759, 0.2566], ["O", 0.769, 0.5565, 0.848], ["Be", 0.1096, 0.9828, 0.4495], ["O", 0.0848, 0.6323, 0.6025], ["O", 0.0662, 0.2557, 0.555], ["Be", 0.697, 0.684, 0.8486], ["Be", 0.8657, 0.3279, 0.3076], ["O", 0.9411, 0.9564, 0.1674], ["O", 0.3973, 0.5283, 0.1079], ["O", 0.7433, 0.2755, 0.7418], ["O", 0.5569, 0.6977, 0.1589], ["Be", 0.5363, 0.5569, 0.1636], ["Be", 0.3579, 0.701, 0.5647], ["O", 0.2909, 0.1839, 0.7531], ["Be", 0.7321, 0.1453, 0.6726], ["Be", 0.9846, 0.8891, 0.2774], ["O", 0.517, 0.8708, 0.3192], ["O", 0.7079, 0.1779, 0.5291], ["O", 0.7115, 0.6595, 0.5767], ["O", 0.5438, 0.5449, 0.3219], ["Y", 0.153, 0.763, 0.8073], ["O", 0.4772, 0.1162, 0.957], ["Y", 0.7353, 0.3845, 0.972], ["O", 0.2254, 0.0392, 0.1214], ["Be", 0.2225, 0.8914, 0.5745], ["Be", 0.4792, 0.8043, 0.2007], ["O", 0.5593, 0.6634, 0.7925], ["Y", 0.3755, 0.9529, 0.9982], ["Y", 0.1294, 0.6905, 0.4171], ["O", 0.064, 0.1062, 0.8027], ["O", 0.5085, 0.8994, 0.8304], ["Be", 0.6217, 0.7807, 0.0735], ["O", 0.2984, 0.6011, 0.4863], ["Be", 0.9725, 0.3012, 0.0561], ["Be", 0.888, 0.4718, 0.4439], ["O", 0.9849, 0.9294, 0.4092], ["Be", 0.7243, 0.7905, 0.6247], ["O", 0.9239, 0.6072, 0.4092], ["Be", 0.2027, 0.0826, 0.797], ["O", 0.539, 0.3189, 0.3059], ["O", 0.346, 0.8299, 0.1711], ["O", 0.8794, 0.0762, 0.6571], ["O", 0.2309, 0.9633, 0.8637], ["Y", 0.8865, 0.7847, 0.0782], ["O", 0.5413, 0.3664, 0.9159], ["O", 0.2784, 0.3463, 0.4519], ["Y", 0.4966, 0.2223, 0.7904], ["O", 0.0072, 0.7493, 0.2549], ["O", 0.9204, 0.5817, 0.0469], ["O", 0.9297, 0.341, 0.9247], ["O", 0.2115, 0.8657, 0.4363], ["Y", 0.5472, 0.1627, 0.4142], ["O", 0.8771, 0.3393, 0.1637], ["O", 0.3946, 0.7435, 0.9506], ["Be", 0.9973, 0.2652, 0.4392], ["O", 0.5433, 0.4977, 0.6148], ["O", 0.1765, 0.0911, 0.3774], ["Be", 0.8887, 0.7095, 0.3254], ["O", 0.6327, 0.4472, 0.1364], ["Y", 0.8961, 0.6205, 0.66], ["O", 0.1366, 0.0011, 0.5974], ["Y", 0.3299, 0.9709, 0.3082], ["O", 0.6234, 0.0737, 0.7334], ["Y", 0.5066, 0.2527, 0.1094], ["Y", 0.1524, 0.192, 0.2113], ["O", 0.2274, 0.6011, 0.9042], ["O", 0.7778, 0.7877, 0.753]]}, "structure_after_r2scan": {"lattice_angstrom": [[11.185, 0.192, -0.063], [0.192, 11.404, -0.228], [-0.063, -0.228, 10.697]], "sites_fractional": [["O", 0.4765, 0.2794, 0.5803], ["Be", 0.4794, 0.7631, 0.8438], ["Y", 0.6219, 0.7116, 0.3811], ["O", 0.86, 0.938, 0.9422], ["Be", 0.9804, 0.0198, 0.728], ["O", 0.7034, 0.0468, 0.3], ["Y", 0.8415, 0.1214, 0.1695], ["Y", 0.9489, 0.2635, 0.7305], ["Y", 0.6601, 0.9994, 0.923], ["Y", 0.4006, 0.5153, 0.8905], ["O", 0.2672, 0.3693, 0.9229], ["Be", 0.6259, 0.4265, 0.2859], ["O", 0.0051, 0.8899, 0.7579], ["Y", 0.5237, 0.9269, 0.6198], ["O", 0.1022, 0.3853, 0.7497], ["O", 0.9827, 0.392, 0.3852], ["Be", 0.4339, 0.4067, 0.6193], ["Be", 0.5698, 0.6282, 0.645], ["O", 0.1143, 0.8149, 0.0159], ["Y", 0.1495, 0.4459, 0.5665], ["O", 0.3214, 0.3087, 0.1582], ["O", 0.6944, 0.8779, 0.5251], ["O", 0.4851, 0.0828, 0.2269], ["O", 0.775, 0.7594, 0.239], ["O", 0.8985, 0.1964, 0.3598], ["Y", 0.2599, 0.6904, 0.0931], ["O", 0.3194, 0.415, 0.6974], ["O", 0.7516, 0.4077, 0.3759], ["Y", 0.0064, 0.5078, 0.228], ["O", 0.0181, 0.1705, 0.0881], ["O", 0.9669, 0.6594, 0.862], ["Y", 0.2706, 0.1861, 0.5389], ["O", 0.7024, 0.1744, 0.0331], ["O", 0.2695, 0.78, 0.6337], ["O", 0.4212, 0.0459, 0.4978], ["O", 0.7484, 0.7159, 0.9875], ["Y", 0.0784, 0.0098, 0.9854], ["Be", 0.8822, 0.8678, 0.8135], ["Y", 0.0663, 0.4841, 0.9211], ["O", 0.4889, 0.7277, 0.5685], ["Y", 0.6846, 0.3764, 0.5829], ["Y", 0.357, 0.4649, 0.3109], ["Be", 0.5946, 0.9784, 0.2333], ["Be", 0.8544, 0.6137, 0.9456], ["O", 0.6069, 0.8986, 0.0991], ["Be", 0.2421, 0.3594, 0.0573], ["Be", 0.2367, 0.3301, 0.7847], ["Y", 0.8198, 0.0289, 0.4699], ["O", 0.1058, 0.3792, 0.1002], ["O", 0.8699, 0.4405, 0.5919], ["O", 0.1834, 0.5874, 0.2595], ["O", 0.7704, 0.5381, 0.8534], ["Be", 0.1285, 0.9964, 0.4567], ["O", 0.0671, 0.6241, 0.6041], ["O", 0.0668, 0.2492, 0.5542], ["Be", 0.6817, 0.6466, 0.8769], ["Be", 0.8567, 0.3282, 0.3081], ["O", 0.9596, 0.9611, 0.1784], ["O", 0.4005, 0.5412, 0.1036], ["O", 0.7399, 0.278, 0.7536], ["O", 0.5714, 0.6904, 0.1544], ["Be", 0.5376, 0.5565, 0.1612], ["Be", 0.3578, 0.6884, 0.5636], ["O", 0.2762, 0.1898, 0.7476], ["Be", 0.7283, 0.1501, 0.6819], ["Be", 0.996, 0.9002, 0.2962], ["O", 0.5293, 0.8714, 0.3155], ["O", 0.7065, 0.1819, 0.5346], ["O", 0.7023, 0.6521, 0.5815], ["O", 0.5395, 0.5449, 0.3224], ["Y", 0.1596, 0.7642, 0.8113], ["O", 0.479, 0.1074, 0.9519], ["Y", 0.7344, 0.3657, 0.9653], ["O", 0.2395, 0.0476, 0.1168], ["Be", 0.2385, 0.893, 0.571], ["Be", 0.5067, 0.8135, 0.1747], ["O", 0.5597, 0.6532, 0.8085], ["Y", 0.3735, 0.9523, 0.9813], ["Y", 0.1359, 0.7029, 0.436], ["O", 0.0567, 0.1115, 0.8016], ["O", 0.5162, 0.8883, 0.8214], ["Be", 0.6834, 0.7577, 0.1155], ["O", 0.2973, 0.588, 0.486], ["Be", 0.9772, 0.2999, 0.0616], ["Be", 0.8675, 0.4755, 0.445], ["O", 0.9986, 0.9528, 0.43], ["Be", 0.7297, 0.7834, 0.6163], ["O", 0.8933, 0.6038, 0.3938], ["Be", 0.1911, 0.0709, 0.7561], ["O", 0.5348, 0.3211, 0.3062], ["O", 0.369, 0.8353, 0.1503], ["O", 0.8643, 0.0785, 0.6722], ["O", 0.2304, 0.9674, 0.8482], ["Y", 0.9267, 0.7913, 0.0735], ["O", 0.5275, 0.3564, 0.9111], ["O", 0.2523, 0.3395, 0.4148], ["Y", 0.4779, 0.2135, 0.787], ["O", 0.003, 0.7621, 0.28], ["O", 0.9307, 0.5806, 0.0666], ["O", 0.9319, 0.3358, 0.9272], ["O", 0.2214, 0.872, 0.4258], ["Y", 0.5527, 0.1659, 0.4085], ["O", 0.8732, 0.3363, 0.1634], ["O", 0.3636, 0.7488, 0.9115], ["Be", 0.9891, 0.2661, 0.4418], ["O", 0.531, 0.4966, 0.6271], ["O", 0.1897, 0.0909, 0.3749], ["Be", 0.8798, 0.7113, 0.3139], ["O", 0.6281, 0.4405, 0.1327], ["Y", 0.8847, 0.6169, 0.6802], ["O", 0.1819, 0.0137, 0.6057], ["Y", 0.3433, 0.9699, 0.3], ["O", 0.6201, 0.0747, 0.7303], ["Y", 0.5098, 0.2486, 0.1048], ["Y", 0.1709, 0.2036, 0.2195], ["O", 0.2124, 0.5977, 0.9145], ["O", 0.7907, 0.7973, 0.7395]]}, "run_times": ["r²SCAN and HSE06 on the channel's crystal in our DFT code (4 atoms): 11 s on 16 vCPUs (Intel Xeon).", "melt, quench and vibrations of the glass with PET-MAD, 6 runs (117 atoms): 1,626 to 2,444 s each on 4 vCPUs (AMD EPYC).", "r²SCAN relaxation of the glass in our DFT code, 6 runs (117 atoms): 111 to 686 s each on 16 vCPUs (AMD EPYC, Intel Xeon).", "levels of the glass in our DFT code, once with HSE06 and twice with dielectric-dependent PBE0, 6 runs (117 atoms): 167 to 436 s each on 16 vCPUs (AMD EPYC, Intel Xeon).", "melt and quench of the insulator on the channel with PET-MAD, 10 runs (303 atoms): 709 to 1,813 s each on 16 vCPUs (AMD EPYC, Intel Xeon).", "r²SCAN relaxation of the stack in our DFT code, 10 runs (393 atoms): 286 to 1,005 s each on 16 vCPUs (AMD EPYC, Intel Xeon)."]}